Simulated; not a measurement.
{"formula": "CrPdPt2", "space_group": "P4/mmm", "property": "altermagnetism and spin splitting", "method": {"name": "r²SCAN", "program": "dft", "known_error": "Its classing of a given order agreed with a second analysis for all 137 antiferromagnets in our tests, so it is as sure as the calculated order and structure."}, "notes": ["In the calculated order, spins are opposed in all of the Cr–Cr pairs at 3.90 Å and in none at 5.52 Å. The real crystal's pattern can be another.", "The values leave out spin–orbit coupling.", "The remaining notes are on the crystal's structure and ground state.", "r²SCAN puts the magnetic metals Cr, Fe and Co too low in energy beside many of their compounds, so one that has been made can seem unstable, most of all where that element is among its competing phases.", "r²SCAN can give a metal moments that are too large, or that the real one lacks, and can choose the wrong order."], "values": {"is_altermagnet": false, "largest_spin_moment_within_a_sphere_μB": 3.31}, "structure": {"cell": {"a": 3.898, "c": 3.904}, "sites": [["Cr", "1a", 0, 0, 0], ["Pd", "1c", 0.5, 0.5, 0], ["Pt", "2e", 0, 0.5, 0.5]], "relaxed_in": "r²SCAN", "starting_structure": "a calculated one from the Alexandria database"}, "ground_state": {"method": "r²SCAN", "program": "dft", "energy_above_hull_meV_per_atom": 24, "magnetic_order": "antiferromagnetic"}, "notes_on_the_results": {"notes": ["It isn't an altermagnet, since a translation takes one spin's atoms to the other's, which makes the two spins' bands the same at every k-point. None of the orders that were searched is one."]}}